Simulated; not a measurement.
{"formula": "MgTaVO6", "space_group": "P4_2nm", "property": "effective masses", "method": {"name": "r²SCAN without spin–orbit coupling or phonons, as the bare bands' conductivity masses, averaged over each edge's carriers at 300 K", "program": "The DFT code and BoltzTraP2 26.3.1"}, "notes": ["A carrier's mass is the harmonic mean over directions.", "The distance to the next band is the least at one k-point, among the states within 0.1 eV of the edge.", "Coordinates of k are in the reciprocal axes of the conventional cell.", "The remaining notes are on the crystal's structure and ground state.", "The gap in r²SCAN is typically 20 to 30% too narrow, by our tests."], "caution": "Some of these results are doubtful; see the notes after them.", "structure": {"cell": {"a": 4.637, "c": 8.896}, "sites": [["Mg", "2a", 0, 0, 0], ["Ta", "2a", 0, 0, 0.3328], ["V", "2a", 0, 0, 0.6686], ["O", "4c", 0.1866, 0.1866, 0.513], ["O", "4c", 0.1978, 0.1978, 0.8217], ["O", "4c", 0.2109, 0.2109, 0.1792]], "relaxed_in": "r²SCAN", "starting_structure": "a calculated one from the Alexandria database"}, "values": {"electron_mass_mₑ": 2.5, "electron_masses_by_direction_mₑ": {"in the ab plane": 3.4, "along c": 1.7}, "electron_density_of_states_mass_mₑ": 6.0, "effective_density_of_conduction_states_at_300_K_per_cm3": 3.7e+20, "conduction_bottom_at": "near k = (0.24, 0, 0)", "distance_to_the_next_conduction_band_eV": 0.2, "hole_mass_mₑ": 2.2, "hole_masses_by_direction_mₑ": {"in the ab plane": 1.9, "along c": 3.0}, "hole_density_of_states_mass_mₑ": 2.3, "effective_density_of_valence_states_at_300_K_per_cm3": 8.6e+19, "valence_top_at": "Γ", "distance_to_the_next_valence_band_eV": 0.21}, "ground_state": {"method": "r²SCAN", "program": "dft", "energy_above_hull_meV_per_atom": 96, "magnetic_order": "none"}, "notes_on_the_results": {"notes": ["The conduction band comes within 0.02 eV of its bottom at Γ too.", "The gap of these bands, 1.34 eV, is well under HSE06's with spin–orbit coupling, 2.29, so their edges may be other states than the real ones, or have other shapes."], "on_the_method": {"known_error": "These bands' gap is far from HSE06's, which our tests don't cover, and a light band's mass can then be off by a factor of two or more."}}, "run_times": {"this_property": ["r²SCAN single point with band energies, 2 runs (18 atoms, 75 k-points): 16 s (bands at 25 k-points) and 17 s (bands at 40 k-points) on 4 vCPUs (AMD EPYC).", "r²SCAN single point with band energies, 4 runs (18 atoms, 75 k-points): from 16 s (bands at 164 k-points) to 24 s (bands at 320 k-points) on 16 vCPUs (AMD EPYC), summing to 73 s.", "BoltzTraP2, band interpolation and Boltzmann transport (18 atoms, 6 bands, 408 irreducible k-points): 18 s on 4 vCPUs (AMD EPYC).", "Together these used 23 vCPU-minutes."]}}